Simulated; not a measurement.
{"formula": "Hf6NiIr5", "space_group": "Immm", "property": "optical response and colour of a metal", "method": {"name": "r²SCAN", "program": "dft", "known_error": "In our tests on 21 metals, its reflectance near 633 nm missed the measured one by 4 percentage points in the median, but by 19 to 28 in copper, TiN and AuAl₂, and in an earlier test by 38 in VN."}, "notes": ["The spectrum is that of independent particles, without local fields or spin–orbit coupling. The free electrons' damping isn't calculated, but taken as 0.1 eV. The transitions between bands are smeared by 0.1 eV, and their lifetimes, which would smooth peaks and dips, are left out.", "A reflectance is a flat surface's at normal incidence, and the colour is that of its mirror reflection in daylight. They and ε are means over polarisations. The film is free-standing and has that mean ε, and the sunlight is AM1.5G. The sphere is far smaller than the wavelength, and a value for a range is a mean over photon energy. The dip is the lowest clear local minimum from 390 to 750 nm, and its place is only rough.", "The lowest plasmon is taken as the first energy at which ε₁ rises through zero with an ε₂ under 2, or under 5 if that zero is sharp. The strongest peak of energy loss can lie far higher. Over 8 eV ε₁ often grazes zero, so the plasmon can be many eV wide, and another zero could have counted. Its energy hasn't been tested against measurement."], "structure": {"cell": {"a": 4.514, "b": 6.683, "c": 13.652}, "sites": [["Hf", "4g", 0, 0.2393, 0], ["Hf", "8l", 0, 0.257, 0.3359], ["Ni", "2b", 0, 0.5, 0.5], ["Ir", "2c", 0.5, 0.5, 0], ["Ir", "4i", 0, 0, 0.1787], ["Ir", "4j", 0.5, 0, 0.3408]], "relaxed_in": "r²SCAN", "starting_structure": "a calculated one from the Alexandria database"}, "values": {"unscreened_plasma_energy_of_free_electrons_eV": 4.49, "least_unscreened_plasma_energy_over_polarisations_eV": 3.46, "polarisation_of_plasmon_and_onset": "along b", "lowest_plasmon_eV": 16.16, "interband_onset_eV": null, "reflectance_percent": {"450 nm": 39, "550 nm": 42, "633 nm": 47, "650 nm": 49}, "permittivity_at_633_nm": {"ε1": -0.73, "ε2": 12}, "dip_in_reflectance": {"wavelength_nm": 460, "reflectance_percent": 39}, "interband_ε2": {"0.5 eV": 83, "0.75 eV": 74, "1 eV": 43, "1.25 eV": 22, "1.5 eV": 14, "2 eV": 11, "3 eV": 12, "5 eV": 14}, "plasmonic_quality_−ε1/ε2_at_633_nm": 0.06, "colour_CIELAB": {"L*": 71, "a*": 3, "b*": 4, "C*": 4}, "sunlight_absorbed_by_an_opaque_piece_percent": 41, "daylight_through_a_10_nm_film_percent": 36, "width_of_hyperbolic_range_eV": 0.0, "absorption_of_a_small_sphere_in_water_um2_per_um3": {"400 to 700 nm": 17, "700 to 1350 nm": 6.1}, "mean_interband_ε2_from_800_to_2500_nm": 44}, "ground_state": {"method": "r²SCAN", "program": "dft", "energy_above_hull_meV_per_atom": 81, "magnetic_order": "none"}, "notes_on_the_results": {"notes": ["The free electrons' plasma energy is 4.49 eV (3.5 along a, 6.0 along b and 3.5 along c). The plasmon is given for light polarised along b, where the crystal conducts best. That polarisation's ε₁ first rises through zero at 2.14 eV, but with an ε₂ of 9.0 that is too damped to count as a plasmon. The lowest zero that is sharp, or has little loss, is the plasmon at 16.16 eV.", "Up to 8 eV, the mean ε₂ of the transitions between bands has a local peak of 15 at 4.3 eV. For light polarised along b, the ε₂ of the transitions between bands is already over 1 at 0.3 eV, the lowest energy that is looked at, so no onset is given. A clear window, in which it stays under 1 just above the plasmon, is looked for only where the plasmon lies under 5 eV.", "At 633 nm, by axis, ε is 0.70 + 14i along a, −2.3 + 8.9i along b and −0.62 + 12i along c.", "The absorption of a small sphere of it in water has no strong, clear peak between 0.5 and 5 eV, but rises to 36 μm² per μm³ by 5 eV. The sphere's plasmon needs ε₁ near −3.5 and a small ε₂.", "From 6.24 eV to 6.53 eV, ε₁ is negative for one polarisation and positive for another, and that is the widest of several such stretches. But to count as hyperbolic it has to be larger in size than ε₂ in both, and no such range is 0.05 eV wide. Within that stretch it comes nearest at 6.44 eV, where ε is 0.21 + 10i along a, −1.5 + 10i along b and −0.36 + 11i along c."]}, "run_times": {"this_property": ["r²SCAN single point with independent-particle optics (12 atoms, 320 k-points, 160-point k-mesh for the optics, 255 bands, k·p interpolation between the k-points): 6.4 min on 4 vCPUs (Intel Xeon)."]}}